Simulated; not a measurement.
{"material": "Bi on N-terminated diamond(110)", "family": "contacts to diamond", "design": {"semiconductor": "diamond", "face": "(110)", "contact": "Bi", "termination": "N"}, "name": "Bi on N-terminated diamond(110)", "semiconductor": "diamond", "semiconductor_face": "(110)", "contact": "Bi", "contact_structure": "arsenic type", "contact_space_group": "R-3m", "spin": "none, so any magnetic order is left out", "terminating_element": "N", "segregated_element": null, "method": "Periodic cells of alternating semiconductor and contact, each with two interfaces and its own orientation of the contact, which takes the strain. The learned potential PET-MAD chose each cell's endings and arrangement. Our DFT code then relaxed all but the semiconductor's middle in r²SCAN (PAW, 480 eV). A barrier joins r²SCAN's Fermi level to the bulk's HSE06 band edges through the electrostatic potential in that middle, with spin–orbit coupling in the valence edge. It and the interface energy are means of the cell's two interfaces. The interface energy is against the bulk semiconductor and the strained contact, whose strain energy is the learned potential's, at the chemical potentials given, which are in the middle of any range that is left free, and against the pure element for any added atoms. That with no reservoir has each cell at the potentials that favour it least, of those that the two crystals allow. A relaxation has settled once its forces are under 0.12 eV/Å and the next step promises under 0.03 eV, or once they are under 0.35 eV/Å and two steps have gained under 0.03 eV.", "check_against_measurements": {"summary": "This method failed its comparison with measurements on such contacts. Against published hole barriers of 38 contacts on bare or terminated diamond, it was 0.62 eV off (root mean square), and 0.31 eV too high on average. The difference between two contacts or terminations was 0.66 eV off, which ties with the 0.67 eV of predicting none. Compounds and interface energies are unchecked. That comparison came before terminated faces were made to keep their order, and a rerun of most of those cases was no better. The calculated gap is 5.30 eV, against a measured 5.47 (as quoted by Baumann and Nemanich, Journal of Applied Physics 83, 2072, 1998). So these values are this method's, and aren't known to be a real contact's.", "properties": {}}, "notes": ["with one cell, the barrier is that of the arrangement found, and another search could give a different one", "every interface is clean and at 0 K; the search lets the outer 3 to 4 Å of each crystal mix, which for a reactive metal can take up most or all of the contact, as that may be only 11 Å thick", "the search is short and can miss the lowest arrangement, and the barriers have no image lowering or band bending", "the k-mesh is shifted to leave out the zone's centre, so states at a band's very edge aren't sampled; a negative barrier means that the Fermi level lies in the band, and its size is rough", "VASP supplied the band edges' small steps from the k-mesh to the true extrema, and the spin–orbit shift", "each face has one terminating atom for each of its outer atoms, and the search favoured arrangements that keep that layer on it under the contact"], "electron_barrier_eV": 1.69, "hole_barrier_eV": 3.61, "hse06_band_gap_eV": 5.3, "interface_energy_J_per_m2": 6.3, "interface_energy_with_no_reservoir_J_per_m2": 6.3, "values_are": "means over the cells", "cells_without_a_result": 0, "barrier_standard_error_eV": 0.17, "barrier_standard_error_is": "from the 0.17 eV by which such a contact's cells usually scatter", "chemical_potentials_against_the_elements_eV": {"C": 0.0, "Bi": 0.0}, "cells": [{"contact_face": "(11-23)", "contact_strains_percent": [3.5, -6.4], "area_angstrom2": 35.9, "formula": "C128Bi14N16", "electron_barrier_eV": 1.69, "hole_barrier_eV": 3.61, "interface_energy_J_per_m2": 6.3, "k_mesh": [6, 4, 1], "largest_force_eV_per_angstrom": 0.113, "relaxation_settled": true, "thickest_mixed_layer_angstrom": 0.0, "contact_atoms": 14, "contact_atoms_over_3.6_angstrom_from_the_semiconductors": 14, "structure_from_the_learned_potential": {"lattice_angstrom": [[-5.035, 0.0, 0.0], [-2.518, -7.121, 0.0], [1.662, 1.621, 39.161]], "species": ["Bi", "Bi", "Bi", "Bi", "N", "N", "N", "N", "N", "N", "N", "N", "C", "C", "C", "C", "C", "C", "C", "C", "C", "C", "C", "C", "C", "C", "C", "C", "C", "C", "C", "C", "C", "C", "C", "C", "C", "C", "C", "C", "C", "C", "C", "C", "C", "C", "C", "C", "C", "C", "C", "C", "C", "C", "C", "C", "C", "C", "C", "C", "C", "C", "C", "C", "C", "C", "C", "C", "C", "C", "C", "C", "C", "C", "C", "C", "C", "C", "C", "C", "C", "C", "C", "C", "C", "C", "C", "C", "C", "C", "C", "C", "C", "C", "C", "C", "C", "C", "C", "C", "C", "C", "C", "C", "C", "C", "C", "C", "C", "C", "C", "C", "C", "C", "C", "C", "C", "C", "C", "C", "C", "C", "C", "C", "C", "C", "C", "C", "C", "C", "C", "C", "C", "C", "C", "C", "C", "C", "C", "C", "N", "N", "N", "N", "N", "N", "N", "N", "Bi", "Bi", "Bi", "Bi", "Bi", "Bi", "Bi", "Bi", "Bi", "Bi"], "cartesian_positions_angstrom": [[-2.483, -6.438, -16.041], [-2.18, -1.113, -15.14], [-5.131, -3.32, -14.052], [-2.438, -5.051, -13.241], [-1.255, -2.655, -10.659], [-5.036, -3.578, -10.655], [-3.775, -6.221, -10.646], [-5.036, -0.01, -10.65], [-2.516, -0.012, -10.662], [-3.774, -2.668, -10.65], [-6.297, -6.22, -10.648], [-2.51, -3.568, -10.645], [-1.256, -1.784, -9.456], [-2.515, -0.886, -9.456], [-5.033, -0.886, -9.455], [-3.776, -5.347, -9.447], [-3.775, -1.785, -9.453], [-5.032, -4.447, -9.45], [-2.518, -4.448, -9.448], [-6.293, -5.341, -9.451], [-2.518, -0.004, -8.183], [-5.033, -0.004, -8.182], [-2.515, -3.562, -8.181], [-1.257, -2.662, -8.181], [-3.776, -6.227, -8.178], [-6.292, -6.225, -8.181], [-5.035, -3.564, -8.181], [-3.775, -2.665, -8.18], [-2.517, -4.449, -6.917], [-5.034, -0.886, -6.916], [-2.517, -0.889, -6.919], [-3.776, -5.339, -6.916], [-6.293, -5.338, -6.918], [-5.034, -4.448, -6.915], [-1.257, -1.777, -6.917], [-3.776, -1.778, -6.918], [-2.517, -3.562, -5.659], [-1.26, -2.671, -5.663], [-7.553, -7.12, -5.658], [-5.035, -7.121, -5.659], [-3.775, -2.672, -5.664], [-6.294, -6.231, -5.662], [-5.035, -3.558, -5.658], [-3.776, -6.232, -5.663], [-5.035, -0.892, -4.404], [-2.518, -4.452, -4.402], [-1.258, -1.782, -4.405], [-3.777, -5.341, -4.406], [-3.777, -1.783, -4.405], [-2.517, -0.893, -4.403], [-5.036, -4.451, -4.403], [-6.294, -5.341, -4.404], [-5.036, -3.561, -3.147], [-6.294, -6.231, -3.147], [-2.518, -3.561, -3.147], [-3.777, -6.231, -3.147], [-2.518, 0.0, -3.147], [-3.777, -2.67, -3.147], [0.0, 0.0, -3.147], [-1.259, -2.67, -3.147], [-3.777, -1.78, -1.888], [-5.036, -4.451, -1.888], [-1.259, -1.78, -1.888], [-2.518, -4.451, -1.888], [-3.777, -5.341, -1.888], [-2.518, -0.89, -1.888], [-6.294, -5.341, -1.888], [-5.036, -0.89, -1.888], [-2.518, 0.0, -0.629], [-3.777, -2.67, -0.629], [0.0, 0.0, -0.629], [-1.259, -2.67, -0.629], [-2.518, -3.561, -0.629], [-3.777, -6.231, -0.629], [-5.036, -3.561, -0.629], [-6.294, -6.231, -0.629], [-3.777, -5.341, 0.629], [-2.518, -0.89, 0.629], [-6.294, -5.341, 0.629], [-5.036, -0.89, 0.629], [-1.259, -1.78, 0.629], [-2.518, -4.451, 0.629], [-3.777, -1.78, 0.629], [-5.036, -4.451, 0.629], [-2.518, -3.561, 1.888], [-3.777, -6.231, 1.888], [-5.036, -3.561, 1.888], [-6.294, -6.231, 1.888], [0.0, 0.0, 1.888], [-1.259, -2.67, 1.888], [-2.518, 0.0, 1.888], [-3.777, -2.67, 1.888], [-1.259, -1.78, 3.147], [-2.518, -4.451, 3.147], [-3.777, -1.78, 3.147], [-5.036, -4.451, 3.147], [-6.294, -5.341, 3.147], [-5.036, -0.89, 3.147], [-3.777, -5.341, 3.147], [-2.518, -0.89, 3.147], [-2.518, -7.12, 4.404], [-2.514, -3.561, 4.403], [-5.035, -7.12, 4.404], [-5.033, -3.561, 4.404], [-3.777, -6.231, 4.403], [-6.294, -6.231, 4.404], [-3.773, -2.671, 4.403], [-1.256, -2.67, 4.403], [-2.516, -4.452, 5.66], [-5.032, -0.891, 5.66], [-5.036, -4.45, 5.662], [-3.777, -5.34, 5.661], [-6.292, -5.341, 5.662], [-2.515, -0.89, 5.661], [-3.773, -1.78, 5.66], [-1.256, -1.779, 5.66], [-5.037, -3.56, 6.918], [-3.772, -6.232, 6.917], [-7.55, -7.123, 6.917], [-5.032, -7.12, 6.918], [-2.519, -3.562, 6.918], [-3.778, -2.672, 6.916], [-6.292, -6.232, 6.918], [-1.26, -2.671, 6.916], [-5.036, -0.887, 8.181], [-2.519, -0.888, 8.18], [-6.296, -5.341, 8.178], [-5.035, -4.445, 8.183], [-2.52, -4.444, 8.181], [-3.777, -5.344, 8.18], [-3.778, -1.786, 8.181], [-1.259, -1.785, 8.181], [-5.036, -0.002, 9.448], [-5.036, -7.124, 9.448], [-6.295, -6.226, 9.445], [-3.778, -6.228, 9.448], [-2.518, -3.563, 9.453], [-3.777, -2.665, 9.456], [-5.039, -3.562, 9.456], [-1.263, -2.663, 9.455], [-5.038, -0.881, 10.646], [-6.3, -5.346, 10.641], [-3.778, -5.35, 10.647], [-2.522, -4.436, 10.649], [-1.262, -1.787, 10.656], [-2.522, -0.872, 10.655], [-3.778, -1.788, 10.657], [-5.037, -4.438, 10.66], [-2.637, -6.52, 13.264], [-2.464, -1.123, 14.044], [-5.407, -3.324, 15.124], [-2.587, -5.124, 16.054], [-3.002, -0.136, 17.04], [-5.203, -2.033, 17.866], [-3.178, -3.992, 19.171], [-5.271, -5.943, 19.995], [-0.722, -0.779, 21.28], [-2.912, -2.69, 22.121]]}, "structure_relaxed_in_r2scan": {"lattice_angstrom": [[-5.035, 0.0, 0.0], [-2.518, -7.121, 0.0], [1.718, 1.611, 40.024]], "species": ["Bi", "Bi", "Bi", "Bi", "N", "N", "N", "N", "N", "N", "N", "N", "C", "C", "C", "C", "C", "C", "C", "C", "C", "C", "C", "C", "C", "C", "C", "C", "C", "C", "C", "C", "C", "C", "C", "C", "C", "C", "C", "C", "C", "C", "C", "C", "C", "C", "C", "C", "C", "C", "C", "C", "C", "C", "C", "C", "C", "C", "C", "C", "C", "C", "C", "C", "C", "C", "C", "C", "C", "C", "C", "C", "C", "C", "C", "C", "C", "C", "C", "C", "C", "C", "C", "C", "C", "C", "C", "C", "C", "C", "C", "C", "C", "C", "C", "C", "C", "C", "C", "C", "C", "C", "C", "C", "C", "C", "C", "C", "C", "C", "C", "C", "C", "C", "C", "C", "C", "C", "C", "C", "C", "C", "C", "C", "C", "C", "C", "C", "C", "C", "C", "C", "C", "C", "C", "C", "C", "C", "C", "C", "N", "N", "N", "N", "N", "N", "N", "N", "Bi", "Bi", "Bi", "Bi", "Bi", "Bi", "Bi", "Bi", "Bi", "Bi"], "cartesian_positions_angstrom": [[-2.608, -6.362, -16.655], [-2.165, -1.141, -15.614], [-5.122, -3.311, -14.456], [-2.375, -5.135, -13.913], [-1.261, -2.668, -10.667], [-5.035, -3.563, -10.665], [-3.777, -6.225, -10.666], [-5.036, -0.004, -10.669], [-2.516, -0.003, -10.664], [-3.776, -2.666, -10.669], [-6.292, -6.229, -10.66], [-2.52, -3.564, -10.665], [-1.258, -1.791, -9.465], [-2.518, -0.883, -9.466], [-5.035, -0.88, -9.467], [-3.776, -5.351, -9.464], [-3.778, -1.792, -9.465], [-5.035, -4.441, -9.465], [-2.518, -4.441, -9.465], [-6.294, -5.35, -9.462], [-2.518, -0.003, -8.184], [-5.036, -0.003, -8.184], [-2.517, -3.566, -8.182], [-1.259, -2.668, -8.183], [-3.777, -6.227, -8.182], [-6.295, -6.227, -8.181], [-5.035, -3.564, -8.184], [-3.776, -2.669, -8.183], [-2.518, -4.448, -6.919], [-5.036, -0.889, -6.922], [-2.518, -0.888, -6.922], [-3.776, -5.339, -6.922], [-6.294, -5.339, -6.922], [-5.035, -4.449, -6.921], [-1.259, -1.779, -6.924], [-3.776, -1.779, -6.923], [-2.517, -3.558, -5.661], [-1.257, -2.668, -5.664], [-7.553, -7.122, -5.663], [-5.035, -7.12, -5.663], [-3.776, -2.668, -5.665], [-6.294, -6.231, -5.665], [-5.035, -3.56, -5.662], [-3.776, -6.231, -5.665], [-5.035, -0.891, -4.405], [-2.517, -4.452, -4.405], [-1.259, -1.78, -4.404], [-3.776, -5.342, -4.406], [-3.776, -1.78, -4.405], [-2.518, -0.89, -4.405], [-5.035, -4.451, -4.405], [-6.294, -5.342, -4.406], [-5.036, -3.561, -3.147], [-6.294, -6.231, -3.147], [-2.518, -3.561, -3.147], [-3.777, -6.231, -3.147], [-2.518, 0.0, -3.147], [-3.777, -2.67, -3.147], [0.0, 0.0, -3.147], [-1.259, -2.67, -3.147], [-3.777, -1.78, -1.888], [-5.036, -4.451, -1.888], [-1.259, -1.78, -1.888], [-2.518, -4.451, -1.888], [-3.777, -5.341, -1.888], [-2.518, -0.89, -1.888], [-6.294, -5.341, -1.888], [-5.036, -0.89, -1.888], [-2.518, 0.0, -0.629], [-3.777, -2.67, -0.629], [0.0, 0.0, -0.629], [-1.259, -2.67, -0.629], [-2.518, -3.561, -0.629], [-3.777, -6.231, -0.629], [-5.036, -3.561, -0.629], [-6.294, -6.231, -0.629], [-3.777, -5.341, 0.629], [-2.518, -0.89, 0.629], [-6.294, -5.341, 0.629], [-5.036, -0.89, 0.629], [-1.259, -1.78, 0.629], [-2.518, -4.451, 0.629], [-3.777, -1.78, 0.629], [-5.036, -4.451, 0.629], [-2.518, -3.561, 1.888], [-3.777, -6.231, 1.888], [-5.036, -3.561, 1.888], [-6.294, -6.231, 1.888], [0.0, 0.0, 1.888], [-1.259, -2.67, 1.888], [-2.518, 0.0, 1.888], [-3.777, -2.67, 1.888], [-1.259, -1.78, 3.147], [-2.518, -4.451, 3.147], [-3.777, -1.78, 3.147], [-5.036, -4.451, 3.147], [-6.294, -5.341, 3.147], [-5.036, -0.89, 3.147], [-3.777, -5.341, 3.147], [-2.518, -0.89, 3.147], [-2.519, -7.12, 4.404], [-2.519, -3.559, 4.404], [-5.036, -7.12, 4.404], [-5.037, -3.56, 4.403], [-3.777, -6.23, 4.405], [-6.295, -6.23, 4.405], [-3.778, -2.67, 4.405], [-1.26, -2.67, 4.405], [-2.517, -4.447, 5.663], [-5.038, -0.889, 5.662], [-5.036, -4.448, 5.663], [-3.776, -5.337, 5.662], [-6.294, -5.338, 5.661], [-2.52, -0.887, 5.664], [-3.778, -1.778, 5.662], [-1.262, -1.778, 5.662], [-5.035, -3.558, 6.92], [-3.776, -6.229, 6.918], [-7.554, -7.119, 6.918], [-5.036, -7.118, 6.92], [-2.517, -3.558, 6.921], [-3.776, -2.669, 6.92], [-6.295, -6.229, 6.918], [-1.258, -2.668, 6.919], [-5.035, -0.884, 8.178], [-2.517, -0.886, 8.179], [-6.292, -5.344, 8.179], [-5.034, -4.446, 8.18], [-2.516, -4.446, 8.179], [-3.775, -5.342, 8.178], [-3.777, -1.782, 8.18], [-1.258, -1.782, 8.18], [-5.035, -0.008, 9.458], [-5.035, -7.128, 9.458], [-6.294, -6.22, 9.46], [-3.776, -6.22, 9.457], [-2.517, -3.57, 9.462], [-3.774, -2.659, 9.462], [-5.034, -3.567, 9.461], [-1.258, -2.66, 9.462], [-5.033, -0.886, 10.657], [-6.295, -5.343, 10.659], [-3.776, -5.339, 10.654], [-2.516, -4.444, 10.664], [-1.256, -1.78, 10.66], [-2.516, -0.884, 10.657], [-3.775, -1.78, 10.661], [-5.036, -4.446, 10.66], [-2.699, -6.471, 13.764], [-2.492, -1.166, 14.294], [-5.442, -3.358, 15.436], [-2.512, -5.219, 16.49], [-2.896, -0.217, 17.296], [-5.106, -2.098, 18.159], [-3.137, -4.037, 19.599], [-5.319, -5.927, 20.242], [-0.824, -0.746, 21.665], [-3.02, -2.645, 22.533]]}}], "run_times": ["structure search with the learned potential PET-MAD (158 atoms): 860 s on 16 vCPUs (Intel Xeon).", "r²SCAN relaxation in our DFT code (158 atoms): 287 s on 16 vCPUs (Intel Xeon).", "r²SCAN single point in our DFT code (158 atoms): 371 s on 16 vCPUs (Intel Xeon)."]}